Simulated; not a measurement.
{"step": "CH3CO* + O* → CH2CO* + OH*", "face": "Ru(0001)", "about": "Part of a network of reactions for the thermal atomic layer deposition of Ru on itself. The slab was cut from the crystal at rev-vdW-DF2's lattice (a = 2.711, c = 4.276 Å), and is 6.4 Å thick, with its lowest 50% of atoms held. In rev-vdW-DF2's tests of this slab with Cl, CO and an adatom, a finer k-mesh than the energies' moved an energy of adsorption by up to 0.01 eV (0.5%), a wider cell (where the site was the same) by 0.01 eV (0.6%), and more held layers by 0.07 eV (3.3%), where the percentages are of those energies' mean size.", "method": "Plane-wave PAW DFT in our DFT code. rev-vdW-DF2 made the structures and vibrations, from starts that learned potentials proposed, and r²SCAN+rVV10, optB88-vdW and RPBE are single points on those structures. optB88-vdW is close kin to rev-vdW-DF2, so their agreement shows little, and RPBE has no dispersion, so it binds large fragments too weakly. A star marks what is adsorbed. Each fragment is alone in its cell on a clean face, where a film that grows is crowded and rough. Energies are electronic, with no zero-point energy unless they say so. The slab is Ru64, with its lowest 32 atoms held, in a cell of 1.02 nm² by 22.5 Å, with a dipole correction. Its k-mesh is 2×2 shifted for structures and 3×3 shifted for energies, which are extrapolated from a Gaussian smearing of 0.2 eV. Each energy had a search for lower electronic states. rev-vdW-DF2's also tested for a magnet, and the other methods have spin only where it found one. Wavenumbers are with the slab held still, so by the reduced mass the stretch of a bond to one of its atoms is too low, by up to about half where that atom is much the lighter. Reactants and products are each at their lowest found, and apart, from runs that aren't among those timed here. Atoms count as bonded within 1.22 times the sum of their covalent radii plus 0.1 Å, and hollows of different stacking aren't told apart.", "search": "The learned potential PET-MAD began 18 scans and 40 guesses with the bonds half made, and refined the lowest, which it also tried at 24 other places. Another learned potential climbed from 32 copies of the lowest tops. DFT tried 3 of the lowest paths, and a lower one may exist. Moves between sites and conformers are taken to be faster than the step. One calculator jumped between all these structures, which is the likely cause of any warning on its trajectory's energy.", "known_errors": ["Against 15 barriers of small molecules on Ru, Rh, Ir and NiAl, derived from measurements (three are those of functionals that match molecular beams, one of them RPBE), the mean absolute error was 0.41 eV (46% of the mean size) in rev-vdW-DF2, 0.50 (55%) in r²SCAN+rVV10, 0.35 (39%) in optB88-vdW and 0.16 (18%) in RPBE. On average rev-vdW-DF2 put the 7 from the gas 0.56 eV (77%) too low, the 5 splittings on the surface 0.29 eV (31%) too low and the 3 recombinations 0.28 eV (22%) too high. In rev-vdW-DF2, 29 differences between them of over 0.2 eV (0.87 on average) were 58% off, and 86% had the right sign. So rev-vdW-DF2 missed our pass mark (0.2 eV and 25%, with differences under 50% off and 85% right in sign). RPBE met it. Trends between faces are barely tested. No measured case had a halogen, a precursor or a large ligand, or was on Mo or a silicide.", "A random 162 steps were searched again on PET-MAD alone, about three times as hard and from another seed. In rev-vdW-DF2 its top was over 0.1 eV lower (about 14% of a typical barrier) in 24, and that much higher in 11. Only 10 of the lower ones were converged saddles that lead to the products, and those were at most 0.5 eV lower.", "As a test of the program alone, VASP made r²SCAN+rVV10 single points on the same structures for 1099 steps of smaller fragments without spin. Its barriers differed from our DFT code's by a mean 0.004 eV (0.6% of their mean size), and by at most 0.03."], "outcome": "The top is a saddle that was converged on DFT's forces, with a negative curvature along its mode. DFT relaxations from its two sides gave the structures before and after it. Those could stop at 0.05 eV/Å, so either may be a shelf and no true minimum.", "top_above_the_reactants_eV": {"rev-vdW-DF2": 1.41, "r²SCAN+rVV10": 1.54, "optB88-vdW": 1.45, "RPBE": 1.52, "range": "0.13 eV, 9% of their mean size (0.13 eV without RPBE)"}, "reaction_energy_eV": {"rev-vdW-DF2": 0.51, "r²SCAN+rVV10": 0.49, "optB88-vdW": 0.6, "RPBE": 0.74, "range": "0.25 eV, 43% of their mean size (0.11 eV without RPBE)", "signs": "agree"}, "rates": {"about": "By transition-state theory, at kT/h over the highest in free energy of the top and the two sides, with no tunnelling, diffusion or count of equivalent paths. Where two fragments meet, a constant is per site, and is to be multiplied by both coverages. The adsorbate's atoms vibrate harmonically on a rigid slab, with imaginary modes and those under 50 cm⁻¹ raised to that, which understates the entropy of what is loosely bound.", "°C": [200, 300, 400], "forward": {"rev-vdW-DF2_zero_point_change_to_the_top_eV": -0.13, "rev-vdW-DF2_prefactor_over_the_top_at_300_°C_per_s": "5.9e+11", "log10_rate_constant_per_s": {"rev-vdW-DF2": [-1.9, 0.5, 2.2], "r²SCAN+rVV10": [-3.2, -0.6, 1.3], "optB88-vdW": [-2.2, 0.2, 2.0], "RPBE": [-3.0, -0.4, 1.4], "range": [1.3, 1.1, 0.9], "range_without_RPBE": [1.3, 1.1, 0.9]}}, "backward": {"rev-vdW-DF2_zero_point_change_to_the_top_eV": -0.08, "rev-vdW-DF2_prefactor_over_the_top_at_300_°C_per_s": "3.7e+12", "log10_rate_constant_per_s": {"rev-vdW-DF2": [3.8, 5.4, 6.4], "r²SCAN+rVV10": [2.3, 4.1, 5.3], "optB88-vdW": [4.5, 5.9, 6.9], "RPBE": [5.2, 6.5, 7.4], "range": [2.9, 2.4, 2.1], "range_without_RPBE": [2.2, 1.8, 1.6]}}}, "in_rev-vdW-DF2": {"apart": {"CH3CO*": "C to 1 Ru; O to 1 Ru", "O*": "O to 3 Ru", "CH2CO*": "C to 1 Ru; C to 3 Ru; O to 1 Ru", "OH*": "O to 3 Ru"}, "along_the_path": {"before": {"eV_against_the_top_on_the_structures_mesh": -1.07, "parting_C1–H4_Å": 1.1, "forming_H4–O7_Å": 2.6, "bonded": "C to 1 Ru; O to 1 Ru; O to 3 Ru"}, "top": {"eV_against_the_top_on_the_structures_mesh": 0.0, "parting_C1–H4_Å": 1.61, "forming_H4–O7_Å": 1.1, "bonded": "C to 1 Ru; O to 1 Ru; O to 3 Ru"}, "after": {"eV_against_the_top_on_the_structures_mesh": -0.02, "parting_C1–H4_Å": 2.01, "forming_H4–O7_Å": 1.01, "bonded": "C to 1 Ru; O to 1 Ru; O to 3 Ru"}}, "at_the_top": {"bonds_to_the_slab_Å": {"C5–Ru(s)": [2.08], "O6–Ru(s)": [2.06], "O7–Ru(s)": [2.1, 2.12, 2.27]}, "own_bonds_Å": {"C1–H2": 1.09, "C1–H3": 1.1, "C1–C5": 1.39, "C5–O6": 1.3, "H4–O7": 1.1}, "bader_charge_e": -1.15, "bader_charges_e": {"C1": -0.15, "H2": 0.04, "H3": 0.05, "H4": 0.49, "C5": 0.47, "O6": -1.04, "O7": -1.01}, "work_function_eV": {"clean": 5.3, "with_it": 5.23}, "d_band_centre_of_the_bonded_atoms_when_clean_eV": -1.46, "largest_move_of_a_slab_atom_Å": 0.08, "wavenumbers_cm-1": "408i 109 150 187 252 261 367 422 472 581 610 670 898 971 1056 1114 1260 1393 1565 3008 3116", "structure_Å": "C1 0.00 0.00 3.03; H2 0.64 0.89 3.06; H3 -0.37 -0.39 3.99; H4 -1.22 0.77 2.32; C5 0.12 -0.89 1.97; O6 -0.36 -2.10 2.01; O7 -1.86 1.23 1.54; Ru(s) 0.75 -0.31 0.07; Ru(s) -0.61 -2.61 0.03; Ru(s) -0.65 2.06 0.02; Ru(s) -2.00 -0.21 -0.02; Ru(s) -3.32 2.09 0.03"}}, "run_times": ["a search for a fragment's poses with the learned potential PET-MAD (70 atoms): 197 s on 16 vCPUs (AMD EPYC).", "a search for a step's saddles with the learned potential PET-MAD (71 atoms): 365 s on 16 vCPUs (AMD EPYC).", "rev-vdW-DF2 search for a saddle and its ends in our DFT code, with the learned potential PET-MAD choosing the steps (71 atoms): 580 s on 16 vCPUs (AMD EPYC).", "rev-vdW-DF2 relaxation of a slab in our DFT code (64 atoms): 29 s on 16 vCPUs (AMD EPYC).", "rev-vdW-DF2 single point on a slab in our DFT code, with a search for lower electronic states, 3 runs (64 to 71 atoms): 16 to 310 s each on 16 vCPUs (AMD EPYC).", "r²SCAN+rVV10 single point on a slab in our DFT code, with a search for lower electronic states, 2 runs (64 to 71 atoms): 130 to 149 s each on 16 vCPUs (AMD EPYC).", "optB88-vdW single point on a slab in our DFT code, with a search for lower electronic states, 2 runs (64 to 71 atoms): 32 to 40 s each on 16 vCPUs (AMD EPYC).", "RPBE single point on a slab in our DFT code, with a search for lower electronic states, 2 runs (64 to 71 atoms): 24 to 60 s each on 16 vCPUs (AMD EPYC).", "searches for saddles and their ends with a learned potential, and not DFT (71 atoms): 19 s on one shared H100.", "rev-vdW-DF2 force constants of an adsorbate by finite differences in our DFT code, 2 runs (71 atoms): 198 to 332 s each on 16 vCPUs (AMD EPYC)."]}